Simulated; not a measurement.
{"formula": "Mg2Pd4AuSb", "space_group": "R-3m", "property": "Mössbauer parameters", "of": {"nucleus": "121Sb"}, "method": {"name": "r²SCAN", "program": "dft", "known_error": "In our tests its isomer shifts missed 16 measured ones by 0.5 mm/s on average, and its quadrupole couplings missed 83 measured ones of various elements, three of them Sb's, by 10% in the median."}, "notes": ["The parameters are for atoms at rest. Velocities are for the γ ray of 37.13 keV. The coupling is eQVzz, for the ground level's tabulated quadrupole moment Q of −543 mb (Stone, IAEA, INDC(NDS)-0833, 2021).", "The isomer shift is against InSb, from the density at the nucleus by a straight line that is fitted to the measured shifts of 16 sites. In our tests that line put InSb itself at +0.47 mm/s, and not at zero. How well it ranks similar crystals hasn't been tested.", "Spin–orbit coupling is left out, which can move the gradients at and beside Au and Sb. In our tests it moved some heavy elements' by next to nothing, and Bi's in Bi₂Se₃ by over half."], "structure": {"cell": {"a": 4.527, "c": 22.233}, "sites": [["Mg", "6c", 0, 0, 0.2578], ["Pd", "6c", 0, 0, 0.1295], ["Pd", "6c", 0, 0, 0.3793], ["Au", "3a", 0, 0, 0], ["Sb", "3b", 0, 0, 0.5]], "relaxed_in": "r²SCAN", "starting_structure": "a calculated one from the Alexandria database"}, "values": {"sites": {"Sb": {"isomer_shift_mm_per_s": 2.32, "quadrupole_coupling_mm_per_s": 1.45, "Vzz_1e21_V_per_m2": -3.32, "asymmetry": 0, "Vzz_axis": "along c (towards a neighbouring Pd)"}}}, "ground_state": {"method": "r²SCAN", "program": "dft", "energy_above_hull_meV_per_atom": 40, "magnetic_order": "none"}, "notes_on_the_results": {"notes": ["By Löwdin's projections, Sb's valence shell holds 1.58 s and 3.75 p electrons, of which the p orbital along the axis of Vzz holds 1.26 electrons, and the two across it 1.25 each on average. These counts move charge from anions to cations, so they compare only between sites with like neighbours, and to about 0.03 electron. In our tests an imbalance of under 0.2 electron followed the gradient poorly. In a few test crystals an s electron was worth about −19 mm/s of shift, and a p electron +1."]}, "run_times": {"this_property": ["r²SCAN single point with electric field gradients (8 atoms, 2,916 k-points): 15 s on 16 vCPUs (AMD EPYC).", "r²SCAN single point with electric field gradients (8 atoms, 1,372 k-points): 32 s on 4 vCPUs (AMD EPYC).", "r²SCAN single point (8 atoms, 864 k-points): 29 s on 4 vCPUs (AMD EPYC).", "Together these used 8.1 vCPU-minutes."]}}